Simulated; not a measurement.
{"formula": "Mg4PtZn2", "space_group": "R-3m", "property": "electric field gradients and quadrupole couplings", "method": {"name": "r²SCAN", "program": "dft", "known_error": "These runs use's own PAW data, which differ from the ground state's."}, "notes": ["The gradients are for atoms at rest. Vzz is the tensor's principal value of largest size. A coupling is the size of eQVzz/h, for the isotope's tabulated quadrupole moment Q (Stone, IAEA, INDC(NDS)-0833, 2021). A site's number counts its element's sites in the structure's order.", "Spin–orbit coupling is left out, which can move the gradients at and beside Pt. In our tests it moved some heavy elements' by next to nothing, and Bi's in Bi₂Se₃ by over half.", "We haven't compared a gradient at Pt with measurement, so the known error doesn't cover it."], "caution": "Some of these results are doubtful; see the notes after them.", "structure": {"cell": {"a": 4.52, "c": 21.659}, "sites": [["Mg", "6c", 0, 0, 0.1265], ["Mg", "6c", 0, 0, 0.3759], ["Pt", "3a", 0, 0, 0], ["Zn", "6c", 0, 0, 0.2531]], "relaxed_in": "r²SCAN", "starting_structure": "a calculated one from the Alexandria database"}, "values": {"sites": {"Mg1": {"Vzz_1e21_V_per_m2": -1.83, "asymmetry": 0.0, "isotope": "25Mg", "quadrupole_coupling_size_MHz": 8.79, "highest_NQR_line_MHz": 2.64}, "Mg2": {"Vzz_1e21_V_per_m2": 1.95, "asymmetry": 0.0, "isotope": "25Mg", "quadrupole_coupling_size_MHz": 9.4, "highest_NQR_line_MHz": 2.82}, "Pt": {"Vzz_1e21_V_per_m2": 5.02, "asymmetry": 0.0, "Vzz_axis": "along c (towards a neighbouring Mg)"}, "Zn": {"Vzz_1e21_V_per_m2": -0.97, "asymmetry": 0.0, "isotope": "67Zn", "quadrupole_coupling_size_MHz": 2.87, "highest_NQR_line_MHz": 0.86}}}, "ground_state": {"method": "r²SCAN", "program": "dft", "energy_above_hull_meV_per_atom": 109, "magnetic_order": "none"}, "notes_on_the_results": {"notes": ["At Pt, a coarser mesh of k-points changes the gradient by 9%.", "By Löwdin's projections in the DFT code, Pt's d orbitals hold 9.46 electrons, and dxy + dx²−y² − (dxz + dyz)/2 − dz² is +0.02, with z along the axis of Vzz. These counts move charge from anions to cations, so they compare only between sites with like neighbours, and to about 0.03 electron. A positive imbalance makes Vzz more positive, but uneven p orbitals, which aren't counted, often outweigh it.", "The gradient at Pt is what is left of large parts that cancel.", "At Mg1, Mg2 and Zn, a coarser mesh of k-points may change the gradient by up to a quarter, or by 0.04 × 10²¹ V/m² where it is small."]}, "run_times": {"this_property": ["r²SCAN single point with electric field gradients (7 atoms, 2,916 k-points): 42 s on 4 vCPUs (Intel Xeon).", "r²SCAN single point with electric field gradients on a coarser k-mesh as a check (7 atoms, 1,372 k-points): 20 s on 4 vCPUs (Intel Xeon).", "r²SCAN single point (7 atoms, 864 k-points): 11 s on 4 vCPUs (Intel Xeon).", "Together these used 4.9 vCPU-minutes."]}}